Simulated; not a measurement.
{"material": "amorphous Sn₅₂Ga₄₀Al₈ oxide", "family": "amorphous oxide semiconductors", "design": {"base": "Sn", "second": "Ga", "second_percent": 40, "third": "Al", "third_percent": 8, "fourth": null, "fourth_percent": 0}, "nominal_atomic_percent": {"Al": 2.9, "Ga": 14.49, "O": 63.77, "Sn": 18.84}, "method": "One cell of this glass, which learned potentials quenched from the melt and DFT then relaxed. One cell's values scatter about the glass's. Springs kept the hot anions from pairing. So fast a quench leaves more disorder than a real glass has, and the composition may really crystallise or unmix. VASP then calculated the cells in r²SCAN+rVV10 at one k-point, without spin. A cell counts as relaxed if no force is over 0.15 eV/Å. A learned potential proposes how the ions follow a strain or a field, and directions in which it slides are pinned. That can leave one cell's modulus a fifth too high. The moduli are Voigt's averages, an upper bound. Neighbours are counted within 1.32 times the cation's usual distance to its three nearest anions, and their means are over the cations. The mean bond length averages each kind of bond's median. The formation energy is from the elements' crystals and molecules, whose runs had their own cutoff and k-meshes, with no correction. The electrons' responses are plain r²SCAN's. ε∞ is from our DFT code, by perturbation theory on a 3×3×3 mesh, with the cells as VASP had relaxed them. The ions' part of κ is VASP's, with Born charges from a finite field at one k-point. The spectrum is VASP's, of independent electrons on a 3×3×3 mesh, with the empty bands raised by HSE06's shift. Tauc's line is fitted where α is 30,000 to 200,000 per cm, and no gap is given where it ends well below the cells' lowest transitions. The index is at 633 nm, from our DFT code's ε∞, with that spectrum's dispersion.", "check_against_measurements": {"summary": "Against measurements on dense films and bulk glasses of oxides and oxynitrides, this method's mean error, and its root-mean-square error in a change, were: density 1% low and 5% (45 cases); Young's modulus 18% low and 21% (29 cases); index 1% high and 3% (34 cases); dielectric constant κ 3% low and 37% (76 cases); Tauc gap 13% low and 23% (31 cases, and 1 with no value). Over amorphous materials of all sorts, they were 1% high and 2% for 50 bond lengths, and 1% high and 13% for 53 coordination numbers. No formation energy or thermal conductivity was compared. Those cases had ε∞ from VASP's finite field at one k-point, so the index and κ with our DFT code's ε∞ haven't been compared with measurements.", "properties": {"density": {"bar": "met", "least_change_taken_as_resolved": "12%"}, "Young's modulus": {"bar": "missed, with an error in a change of 21% (23% among films), against a bar of 11% and 64% for predicting no change", "least_change_taken_as_resolved": "26%"}, "refractive index": {"bar": "missed, with an error in a change of 4.1% among films, against a bar of 3.5% and 19% for predicting no change", "least_change_taken_as_resolved": "7%"}, "dielectric constant κ": {"bar": "missed, with an error in a change of 37% (45% among films), against a bar of 15% and 90% for predicting no change", "least_change_taken_as_resolved": "57%"}, "mean bond length": {"bar": "missed, with an error in a change of 2.7% among films, against a bar of 2% and 22% for predicting no change", "least_change_taken_as_resolved": "4%"}, "mean coordination number": {"bar": "missed, with an error in a change of 13% (15% among films), against a bar of 10% and 69% for predicting no change", "least_change_taken_as_resolved": "17%"}}}, "atoms_in_the_cell": {"Al": 3, "Ga": 13, "O": 62, "Sn": 19}, "density_g_per_cm3": 6.156, "youngs_modulus_gpa": 146.006, "mean_coordination": 5.4, "mean_bond_length_angstrom": 1.998, "formation_energy_ev_per_atom": -1.949, "static_dielectric_constant": 13.783, "refractive_index": 2.068, "bulk_modulus_gpa": 131.814, "shear_modulus_gpa": 55.499, "electronic_dielectric_constant": 4.102, "hse06_gap_between_levels_at_gamma_ev": 2.559, "failures": [], "structure_from_the_learned_potential": {"cubic_cell_side_angstrom": 10.47, "positions_angstrom": {"Al": [[5.579, 10.013, 3.86], [3.523, 7.868, 10.024], [2.971, 5.17, 5.731]], "Ga": [[8.26, 5.673, 0.231], [6.85, 8.083, 9.445], [2.107, 7.483, 7.255], [9.396, 3.142, 1.82], [0.744, 2.675, 9.972], [3.572, 1.855, 0.789], [0.495, 4.717, 7.325], [9.773, 9.95, 4.066], [9.57, 7.298, 8.127], [6.561, 4.771, 2.704], [6.242, 3.549, 7.141], [1.004, 6.191, 10.213], [1.013, 9.795, 8.877]], "O": [[7.205, 9.27, 0.372], [1.088, 4.499, 0.483], [10.386, 1.799, 0.922], [0.493, 1.045, 8.658], [5.108, 5.695, 1.997], [2.535, 2.382, 9.744], [3.061, 8.83, 6.203], [9.616, 6.678, 9.932], [10.293, 3.442, 8.528], [5.502, 0.389, 2.382], [8.206, 3.855, 3.23], [6.727, 5.347, 6.875], [1.212, 6.149, 8.364], [0.134, 7.931, 2.406], [4.461, 8.125, 1.091], [9.043, 0.493, 6.617], [7.54, 3.153, 5.733], [6.711, 6.269, 9.799], [3.775, 6.269, 7.006], [2.594, 3.917, 4.392], [7.909, 1.694, 1.764], [5.693, 3.078, 3.564], [5.772, 8.513, 6.334], [2.23, 4.001, 6.991], [6.834, 0.377, 4.76], [9.405, 5.813, 7.054], [5.09, 8.771, 9.256], [1.547, 6.295, 5.693], [3.111, 10.407, 0.741], [0.402, 8.511, 7.703], [9.445, 6.301, 4.204], [0.996, 0.08, 3.104], [4.198, 6.02, 4.575], [8.294, 0.952, 9.673], [3.785, 3.777, 0.948], [2.707, 8.838, 8.706], [5.271, 1.378, 10.378], [8.787, 3.91, 0.263], [8.605, 9.546, 2.623], [1.936, 7.657, 0.401], [3.637, 6.186, 9.69], [7.491, 2.922, 8.383], [8.003, 8.343, 8.038], [6.402, 3.988, 0.859], [0.395, 3.698, 2.893], [2.802, 8.601, 3.289], [0.152, 9.621, 0.145], [9.456, 1.402, 4.103], [6.911, 6.014, 4.404], [4.613, 3.058, 6.219], [2.891, 2.169, 2.578], [2.277, 6.107, 2.745], [10.185, 3.797, 5.778], [0.581, 8.894, 5.011], [5.028, 3.722, 8.726], [8.441, 8.733, 5.014], [6.135, 0.294, 7.556], [5.847, 8.284, 3.534], [4.173, 0.312, 4.667], [3.231, 0.821, 7.631], [1.996, 1.473, 5.298], [7.765, 6.259, 1.919]], "Sn": [[3.426, 2.724, 7.959], [5.488, 6.598, 5.978], [2.267, 9.991, 4.744], [3.957, 2.346, 4.363], [8.958, 0.062, 0.879], [0.613, 2.588, 4.505], [4.405, 9.744, 7.502], [7.061, 2.433, 10.337], [0.83, 7.055, 3.998], [5.263, 9.944, 0.701], [7.464, 2.077, 3.953], [9.188, 1.811, 8.016], [7.483, 9.74, 6.509], [8.444, 4.994, 5.453], [7.956, 7.607, 3.367], [4.996, 5.061, 10.395], [1.533, 9.233, 1.629], [4.161, 7.156, 2.873], [2.268, 4.186, 2.181]]}}, "structure_relaxed_by_dft": {"cubic_cell_side_angstrom": 10.454, "positions_angstrom": {"Al": [[5.566, 9.991, 3.856], [3.524, 7.852, 10.012], [2.967, 5.158, 5.721]], "Ga": [[8.243, 5.656, 0.221], [6.845, 8.063, 9.43], [2.113, 7.467, 7.242], [9.382, 3.14, 1.827], [0.731, 2.682, 9.963], [3.562, 1.843, 0.79], [0.49, 4.718, 7.302], [9.752, 9.933, 4.071], [9.569, 7.296, 8.107], [6.548, 4.769, 2.703], [6.226, 3.536, 7.133], [1.004, 6.188, 10.21], [1.037, 9.802, 8.846]], "O": [[7.201, 9.259, 0.377], [1.089, 4.487, 0.494], [10.38, 1.785, 0.942], [0.494, 1.066, 8.623], [5.087, 5.686, 1.989], [2.527, 2.373, 9.725], [3.066, 8.81, 6.18], [9.598, 6.687, 9.924], [10.268, 3.463, 8.521], [5.48, 0.393, 2.383], [8.198, 3.852, 3.245], [6.715, 5.334, 6.868], [1.203, 6.145, 8.354], [0.129, 7.941, 2.408], [4.463, 8.112, 1.087], [9.03, 0.493, 6.597], [7.527, 3.13, 5.728], [6.686, 6.249, 9.778], [3.774, 6.249, 6.999], [2.601, 3.911, 4.385], [7.89, 1.689, 1.764], [5.684, 3.08, 3.561], [5.764, 8.499, 6.329], [2.223, 3.989, 6.972], [6.823, 0.365, 4.749], [9.384, 5.818, 7.02], [5.089, 8.762, 9.235], [1.54, 6.274, 5.688], [3.108, 10.386, 0.732], [0.415, 8.515, 7.668], [9.43, 6.28, 4.184], [1.002, 0.097, 3.107], [4.191, 6.012, 4.568], [8.296, 0.951, 9.649], [3.779, 3.763, 0.962], [2.718, 8.816, 8.692], [5.266, 1.37, 10.356], [8.784, 3.893, 0.256], [8.582, 9.533, 2.62], [1.942, 7.656, 0.413], [3.613, 6.166, 9.682], [7.48, 2.925, 8.376], [7.999, 8.354, 8.026], [6.395, 3.978, 0.859], [0.397, 3.697, 2.904], [2.806, 8.601, 3.278], [0.159, 9.614, 0.135], [9.433, 1.399, 4.096], [6.897, 6.006, 4.398], [4.602, 3.044, 6.207], [2.879, 2.147, 2.585], [2.264, 6.1, 2.751], [10.16, 3.771, 5.768], [0.587, 8.873, 5.008], [5.01, 3.702, 8.719], [8.428, 8.709, 5.017], [6.106, 0.33, 7.515], [5.836, 8.271, 3.526], [4.173, 0.31, 4.673], [3.21, 0.808, 7.616], [1.99, 1.462, 5.314], [7.753, 6.243, 1.917]], "Sn": [[3.408, 2.712, 7.942], [5.486, 6.584, 5.969], [2.266, 9.975, 4.737], [3.957, 2.339, 4.352], [8.947, 0.06, 0.875], [0.61, 2.566, 4.503], [4.401, 9.728, 7.483], [7.051, 2.423, 10.316], [0.822, 7.037, 3.991], [5.26, 9.928, 0.696], [7.446, 2.067, 3.943], [9.175, 1.829, 7.984], [7.469, 9.731, 6.501], [8.429, 4.972, 5.433], [7.95, 7.601, 3.359], [4.979, 5.04, 10.379], [1.533, 9.237, 1.627], [4.151, 7.148, 2.867], [2.264, 4.178, 2.192]]}}, "run_times": ["r²SCAN response to a field in our DFT code, 4 runs (97 to 102 atoms): 28 to 34 s each on one H100."]}